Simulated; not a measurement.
{"formula": "As2S3", "space_group": "P2_1/c", "property": "an insulator's optical gap, which is its quasiparticle gap less the exciton's binding", "method": {"name": "G₀W₀ with the Bethe–Salpeter equation, starting from the crystal as relaxed in r²SCAN+rVV10", "program": "dft", "as_run": ["Optical gap by G₀W₀ and the Bethe–Salpeter equation, in the DFT code, from r²SCAN's states on its structure from r²SCAN+rVV10. Spin–orbit coupling, phonons and the ions' screening are left out."], "by_quantity": ["optical gap: G₀W₀ and the Bethe–Salpeter equation, for the lowest exciton, which may be dark or indirect; estimated for the indirect exciton, with the direct one at 2.96 eV"], "in_general": "The lowest singlet exciton's binding energy is taken off G₀W₀'s gap from r²SCAN, which copper can make 1 eV too low. Spin–orbit coupling, phonons and the ions' screening are left out. The result missed 45 measured optical gaps above 3 eV by 0.4 eV on average, against HSE06's 0.8. It was 0.3 eV too high in d⁰ and f⁰ oxides under 5 eV, probably partly because our basis is incomplete, and averaged 0.3 too low above 5 eV. The DFT code calculates the quasiparticle levels and solves the equation. Our own scripts extrapolate both in k-points and basis, subtract the binding from the gap, and use the Wannier–Mott formula for an exciton that is too wide.", "caveats": ["No parameter was fitted to measurement, but r²SCAN is G₀W₀'s usual start here because it came nearest to measured gaps in tests, which may have included this crystal."]}, "notes": ["Optical gap by G₀W₀ and the Bethe–Salpeter equation, in the DFT code, from r²SCAN's states on its structure from r²SCAN+rVV10. Spin–orbit coupling, phonons and the ions' screening are left out."], "values": {"optical_gap_by_G₀W₀_and_the_Bethe–Salpeter_equation_in_eV": "2.73 (estimated for the indirect exciton, with the direct one at 2.96 eV)", "energy_of_the_lowest_direct_exciton_by_G₀W₀_and_the_Bethe–Salpeter_equation_in_eV": 2.96, "excess_of_the_least_direct_gap_over_the_band_gap_by_G₀W₀_before_the_exciton_in_eV": 0.24, "binding_energy_of_the_exciton_that_the_optical_gap_counts_in_eV": 0.26, "band_gap_by_G₀W₀_before_the_exciton_in_eV": 2.99, "is_found_to_have_a_dark_or_weak_lowest_exciton_with_no_bright_line_within_0.4_eV_(counted_as_no_if_its_brightness_isn't_calculated)": false}, "structure": {"cell": {"a": 4.28, "b": 9.634, "c": 12.196, "beta": 110.06}, "sites": [["As", "4e", 0.0988, 0.3074, 0.2342], ["As", "4e", 0.3759, 0.179, 0.0129], ["S", "4e", 0.0572, 0.706, 0.1224], ["S", "4e", 0.1669, 0.1027, 0.1516], ["S", "4e", 0.3868, 0.6222, 0.9006]], "relaxed_in": "r²SCAN+rVV10", "starting_structure": "a measured one from the Crystallography Open Database"}, "notes_on_the_results": {"notes": ["Band gap by G₀W₀: 2.99 eV, indirect, from the zone-boundary point k = (0.5, 0, 0) to a point near k = (0.07, 0.29, −0.31). The least direct gap is 3.22 eV, at Γ. Here k is in the reciprocal axes of the conventional cell.", "On r²SCAN's bands, all moved by one shift, the equation binds the lowest singlet exciton by 0.27 eV below the least direct gap, with an electronic permittivity of 6.23 in the random-phase approximation, after numerical corrections to the 0.27 and 0.26 eV that meshes of 28 and 54 k-points give. On G₀W₀'s own levels, by a run on a coarse mesh, that becomes 0.26 eV.", "The lowest singlet is bright.", "Optical gap: 2.73 eV, with a numerical error of about 0.06 eV. That is an estimate of the indirect exciton's energy. Only the direct exciton is calculated, which lies at 2.96 eV, and the indirect one is taken to be bound as strongly. Light makes an indirect exciton only with a phonon, so absorption begins weakly."], "on_the_method": {"caveats": ["Optical gap: 2.73 eV, with a numerical error of about 0.06 eV. That is an estimate of the indirect exciton's energy."], "uncertainty_of_the_calculation": {"optical gap": "0.06 eV"}}}, "run_times": {"this_calculation": ["G₀W₀@r²SCAN quasiparticle energies with their ground state, 3 runs (20 atoms): from 5.5 min (2 k-points, 2,369 bands, 165 eV screening cutoff) to 12 min (12 k-points, 1,168 bands, 100 eV screening cutoff) on 16 vCPUs (Intel Xeon), summing to 23 min.", "G₀W₀@r²SCAN quasiparticle energies with their ground state, 2 runs (20 atoms, 2 k-points): 4.1 min (1,168 bands, 100 eV screening cutoff) and 23 min (1,250 bands, 105 eV screening cutoff) on 4 vCPUs (Intel Xeon).", "G₀W₀@r²SCAN quasiparticle energies with their ground state (20 atoms, 2 k-points, 4,592 bands, 260 eV screening cutoff): 13 min on 60 vCPUs (AMD EPYC).", "r²SCAN+rVV10 single point with band energies (20 atoms, 20 k-points, bands at 6 k-points): 41 s on 4 vCPUs (AMD EPYC).", "r²SCAN single point (20 atoms, 20 k-points): 15 s on 4 vCPUs (Intel Xeon).", "r²SCAN single point (20 atoms, 84 k-points): 9 s on 16 vCPUs (Intel Xeon).", "r²SCAN single point with band energies, 5 runs (20 atoms): from 7 s (20 k-points, bands at 37 k-points) to 29 s (84 k-points, bands at 53 k-points) on 16 vCPUs, summing to 70 s.", "r²SCAN DFPT permittivity and Born charges with their ground state (20 atoms, 48 k-points, 320-point k-mesh for the field's response in a reduced basis): 14 min on 16 vCPUs (AMD EPYC).", "BSE@r²SCAN singlet and triplet excitons with their ground state and RPA screening, 4 runs (20 atoms, 18 valence and 12 conduction bands, 379 empty bands in the screening, 50 eV screening cutoff): from 3.2 min (20 k-points) to 10 min (54 k-points) on 16 vCPUs (Intel Xeon), summing to 24 min.", "BSE@r²SCAN singlet and triplet excitons with their ground state and RPA screening (20 atoms, 20 k-points, 34 valence and 47 conduction bands, 1,238 empty bands in the screening, 110 eV screening cutoff): 12 min on 32 vCPUs (Intel Xeon).", "BSE@G₀W₀@r²SCAN singlet exciton with its quasiparticle energies and ground state (20 atoms, 28 k-points, 18 valence and 12 conduction bands, 1,072 empty bands in the screening, 100 eV screening cutoff): 37 min on 16 vCPUs (AMD EPYC).", "Together these used 47 vCPU-hours."]}}